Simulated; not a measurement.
{"formula": "Cs2MnF5", "space_group": "P4/mmm", "property": "infrared spectrum", "method": {"name": "r²SCAN+U (U = 1.7 eV on Mn), from the harmonic vibrations at Γ and the Born charges, with those charges from Berry phases, and with the electronic permittivity in HSE06", "program": "dft", "known_error": "In our tests of r²SCAN on 200 measured infrared and Raman lines of 41 crystals, half of the frequencies were within 1.6% and nine in ten within 7%, soft ones worst, but no intensity was compared with a measurement; none of those tests was on a magnet."}, "notes": ["In our tests HSE06's electronic permittivity was 5% below the measured one in MnO, and 7 to 25% below PBEsol+U's in four oxides.", "Only a few kinds of bond are examined in naming a mode's motion, so it may also stretch others.", "The lines are at their harmonic, transverse frequencies. Stability away from Γ wasn't calculated. Intensities are areas, averaged over directions and for a mole of the formula as it's written. A relative one has the largest as 100, and is null where symmetry forbids the line. Brackets give the direction of the field that is absorbed. Only the main shares of the kinetic energy are given.", "The remaining notes are on the crystal's structure and ground state.", "In our tests on five chlorides and bromides, the gap in r²SCAN with a U was up to 1.5 eV too narrow. We have tested no fluoride, whose gap may be several eV too narrow.", "r²SCAN+U can choose the wrong magnetic order, or give one to a crystal that really has none."], "structure": {"cell": {"a": 6.382, "c": 4.268}, "sites": [["Cs", "2e", 0, 0.5, 0.5], ["Mn", "1a", 0, 0, 0], ["F", "1b", 0, 0, 0.5], ["F", "4j", 0.2068, 0.2068, 0]], "relaxed_in": "r²SCAN+U (U = 1.7 eV on Mn)", "starting_structure": "a calculated one from the Materials Project"}, "values": {"infrared_active_lines": 8, "strongest_line_cm-1": 555, "its_intensity_km_per_mol": 714, "total_intensity_km_per_mol": 1512, "highest_polar_longitudinal_frequency_cm-1": 600, "lines": [{"frequency_cm-1": 54, "symmetry": "Eu (⊥ c)", "relative_intensity": 0, "raman_active": false, "kinetic_energy": "Cs 85%"}, {"frequency_cm-1": 54, "symmetry": "B2u", "relative_intensity": null, "raman_active": false, "kinetic_energy": "Cs 100%"}, {"frequency_cm-1": 95, "symmetry": "A2u (∥ c)", "relative_intensity": 11, "raman_active": false, "kinetic_energy": "F 40%, Cs 36%, Mn 24%"}, {"frequency_cm-1": 98, "symmetry": "Eu (⊥ c)", "relative_intensity": 21, "raman_active": false, "kinetic_energy": "Cs 50%, F 34%, Mn 15%"}, {"frequency_cm-1": 110, "symmetry": "A2g", "relative_intensity": null, "raman_active": false, "kinetic_energy": "F 100%"}, {"frequency_cm-1": 170, "symmetry": "Eg", "relative_intensity": null, "raman_active": true, "kinetic_energy": "F 100%"}, {"frequency_cm-1": 176, "symmetry": "B1u", "relative_intensity": null, "raman_active": false, "kinetic_energy": "F 100%"}, {"frequency_cm-1": 179, "symmetry": "Eu (⊥ c)", "relative_intensity": 0, "raman_active": false, "kinetic_energy": "F 98%"}, {"frequency_cm-1": 245, "symmetry": "A2u (∥ c)", "relative_intensity": 49, "raman_active": false, "kinetic_energy": "Mn 59%, F 41%"}, {"frequency_cm-1": 276, "symmetry": "Eu (⊥ c)", "relative_intensity": 13, "raman_active": false, "kinetic_energy": "F 83%, Mn 17%"}, {"frequency_cm-1": 300, "symmetry": "B1g", "relative_intensity": null, "raman_active": true, "kinetic_energy": "F 100%"}, {"frequency_cm-1": 351, "symmetry": "A2u (∥ c)", "relative_intensity": 17, "raman_active": false, "kinetic_energy": "F 96%", "motion": "stretches Mn–F"}, {"frequency_cm-1": 356, "symmetry": "B2g", "relative_intensity": null, "raman_active": true, "kinetic_energy": "F 100%", "motion": "stretches Mn–F"}, {"frequency_cm-1": 514, "symmetry": "A1g", "relative_intensity": null, "raman_active": true, "kinetic_energy": "F 100%", "motion": "stretches Mn–F"}, {"frequency_cm-1": 555, "symmetry": "Eu (⊥ c)", "relative_intensity": 100, "raman_active": false, "kinetic_energy": "F 54%, Mn 46%", "motion": "stretches Mn–F"}]}, "ground_state": {"method": "r²SCAN+U", "program": "dft", "energy_above_hull_meV_per_atom": 0, "magnetic_order": "antiferromagnetic"}, "notes_on_the_results": {"notes": ["By symmetry, the optical modes are A1g + B1g + B2g + Eg, seen in Raman spectra alone; 3A2u + 5Eu, seen in infrared spectra alone; and A2g + B1u + B2u, seen in neither.", "The Born charges, as means over directions and each element's atoms, are 1.32 for Cs, 2.83 for Mn and −1.09 for F. A line's dipole needn't follow from the mean Born charges, since their principal values run from 0.84 to 1.71 for Cs and from −1.96 to −0.85 for F.", "The remaining notes are on the crystal's structure and ground state.", "An estimate puts this formula's other structure higher. It rests on a stored DFT result in the DFT code's r²SCAN+U+rVV10, shifted by a fit to the scale of the DFT code's r²SCAN+U. Only the shift depends on a structure that a learned potential relaxed."]}, "run_times": {"this_property": ["r²SCAN+U finite-difference Γ-point phonons with their ground state (16 atoms, 45 k-points, spin-polarised): 57 s on 16 vCPUs (AMD EPYC).", "r²SCAN+U single point with Berry-phase polarisation, 6 runs (16 atoms, 4×4×4 k-mesh, spin-polarised): 16 to 30 s each on 4 vCPUs, summing to 2.5 min.", "r²SCAN+U single point with Berry-phase polarisation, 4 runs (16 atoms, 4×4×4 k-mesh, spin-polarised): 16 to 25 s each on 16 vCPUs, summing to 80 s.", "HSE06 single point (16 atoms, 16 k-points, spin-polarised): 83 s on 16 vCPUs (AMD EPYC).", "HSE06 DFPT permittivity and Born charges with their ground state (16 atoms, 16 k-points, further k-points of its own for the field's response, spin-polarised): 96 s on 32 vCPUs (AMD EPYC).", "Together these used 2.0 vCPU-hours."]}}